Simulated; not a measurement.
{"step": "Ti(CH3CH(CH2)CH3)F3* → Ti(CH3C(CH2)CH3)F3* + H*", "abbreviations": {"CH3CH(CH2)CH3": "isobutyl, C4H9"}, "face": "Al₃Ti(110)", "about": "Part of a network of reactions for the thermal atomic layer deposition of Al3Ti on itself. The slab was cut from the crystal at rev-vdW-DF2's lattice (a = 3.833, c = 8.610 Å), and is 8.1 Å thick, with its lowest 57% of atoms held and Al outermost. In rev-vdW-DF2 it had the lowest surface energy of 23 endings of 9 low-index faces that aren't polar, each in its smallest cell, at chemical potentials midway between those of the film's equilibria with its two neighbouring solids. In rev-vdW-DF2's tests of this slab with Cl, CO and an adatom, a finer k-mesh than the energies' moved an energy of adsorption by up to 0.03 eV (1.9%), a wider cell (where the site was the same) by 0.007 eV (0.5%), and more held layers by 0.07 eV (4.5%), where the percentages are of those energies' mean size.", "method": "Plane-wave PAW DFT in our DFT code. rev-vdW-DF2 made the structures and vibrations, from starts that learned potentials proposed, and r²SCAN+rVV10, optB88-vdW and RPBE are single points on those structures. optB88-vdW is close kin to rev-vdW-DF2, so their agreement shows little, and RPBE has no dispersion, so it binds large fragments too weakly. A star marks what is adsorbed. Each fragment is alone in its cell on a clean face, where a film that grows is crowded and rough. Energies are electronic, with no zero-point energy unless they say so. The slab is Al66Ti18, with its lowest 48 atoms held, in a cell of 1.40 nm² by 27.5 Å, with a dipole correction. Its k-mesh is 2×2 shifted for structures and 3×3 shifted for energies, which are extrapolated from a Gaussian smearing of 0.2 eV. Each energy had a search for lower electronic states. rev-vdW-DF2's also tested for a magnet, and the other methods have spin only where it found one. Wavenumbers are with the slab held still, so by the reduced mass the stretch of a bond to one of its atoms is too low, by up to about half where that atom is much the lighter. Reactants and products are each at their lowest found, and apart, from runs that aren't among those timed here. Atoms count as bonded within 1.22 times the sum of their covalent radii plus 0.1 Å, and hollows of different stacking aren't told apart.", "search": "The learned potential PET-MAD began 18 scans and 40 guesses with the bonds half made, and refined the lowest, which it also tried at 24 other places. Another learned potential climbed from 32 copies of the lowest tops. DFT tried 2 of the lowest paths, and a lower one may exist. Moves between sites and conformers are taken to be faster than the step. One calculator jumped between all these structures, which is the likely cause of any warning on its trajectory's energy.", "known_errors": ["Against 15 barriers of small molecules on Ru, Rh, Ir and NiAl, derived from measurements (three are those of functionals that match molecular beams, one of them RPBE), the mean absolute error was 0.41 eV (46% of the mean size) in rev-vdW-DF2, 0.50 (55%) in r²SCAN+rVV10, 0.35 (39%) in optB88-vdW and 0.16 (18%) in RPBE. On average rev-vdW-DF2 put the 7 from the gas 0.56 eV (77%) too low, the 5 splittings on the surface 0.29 eV (31%) too low and the 3 recombinations 0.28 eV (22%) too high. In rev-vdW-DF2, 29 differences between them of over 0.2 eV (0.87 on average) were 58% off, and 86% had the right sign. So rev-vdW-DF2 missed our pass mark (0.2 eV and 25%, with differences under 50% off and 85% right in sign). RPBE met it. Trends between faces are barely tested. No measured case had a halogen, a precursor or a large ligand, or was on Mo or a silicide.", "In all 26 whole reactions that were checked against tabulated enthalpies (of metal halides, carbonyls and RuO₄), all four methods put the way from the gaseous precursor to the film too far uphill, by a mean 1.6 to 1.9 eV a molecule (47% to 57% of the mean size). Their spread doesn't show this error, and how it's shared among the steps is unknown.", "A random 162 steps were searched again on PET-MAD alone, about three times as hard and from another seed. In rev-vdW-DF2 its top was over 0.1 eV lower (about 14% of a typical barrier) in 24, and that much higher in 11. Only 10 of the lower ones were converged saddles that lead to the products, and those were at most 0.5 eV lower.", "As a test of the program alone, VASP made r²SCAN+rVV10 single points on the same structures for 1099 steps of smaller fragments without spin. Its barriers differed from our DFT code's by a mean 0.004 eV (0.6% of their mean size), and by at most 0.03."], "outcome": "The top is a saddle that was converged on DFT's forces, with a negative curvature along its mode. DFT relaxations from its two sides gave the structures before and after it. Those could stop at 0.05 eV/Å, so either may be a shelf and no true minimum.", "top_above_the_reactants_eV": {"rev-vdW-DF2": 0.54, "r²SCAN+rVV10": 0.52, "optB88-vdW": 0.54, "RPBE": 0.53, "range": "0.02 eV, 4% of their mean size (0.02 eV without RPBE)"}, "reaction_energy_eV": {"rev-vdW-DF2": 0.47, "r²SCAN+rVV10": 0.53, "optB88-vdW": 0.48, "RPBE": 0.76, "range": "0.29 eV, 52% of their mean size (0.06 eV without RPBE)", "signs": "agree"}, "rates": {"about": "By transition-state theory, at kT/h over the highest in free energy of the top and the two sides, with no tunnelling, diffusion or count of equivalent paths. Where two fragments meet, a constant is per site, and is to be multiplied by both coverages. The adsorbate's atoms vibrate harmonically on a rigid slab, with imaginary modes and those under 50 cm⁻¹ raised to that, which understates the entropy of what is loosely bound.", "°C": [200, 300, 400], "forward": {"rev-vdW-DF2_zero_point_change_to_the_top_eV": -0.13, "rev-vdW-DF2_prefactor_over_the_top_at_300_°C_per_s": "5.6e+12", "log10_rate_constant_per_s": {"rev-vdW-DF2": [8.3, 9.1, 9.7], "r²SCAN+rVV10": [8.3, 9.0, 9.6], "optB88-vdW": [8.3, 9.1, 9.7], "RPBE": [5.8, 7.0, 7.9], "range": [2.5, 2.1, 1.8], "range_without_RPBE": [0.0, 0.1, 0.1]}}, "backward": {"rev-vdW-DF2_zero_point_change_to_the_top_eV": 0.04, "rev-vdW-DF2_prefactor_over_the_top_at_300_°C_per_s": "4.6e+13", "log10_rate_constant_per_s": {"rev-vdW-DF2": [12.4, 12.7, 12.9], "r²SCAN+rVV10": [13.0, 13.1, 13.1], "optB88-vdW": [12.5, 12.8, 13.0], "RPBE": [13.0, 13.1, 13.1], "range": [0.6, 0.4, 0.2], "range_without_RPBE": [0.6, 0.4, 0.2]}}}, "in_rev-vdW-DF2": {"apart": {"Ti(CH3CH(CH2)CH3)F3*": "Ti to 4 Al and 1 Ti; C to 1 Al; F to 1 Al (×3)", "Ti(CH3C(CH2)CH3)F3*": "Ti to 4 Al and 1 Ti; C to 1 Al (×2); F to 1 Al (×3)", "H*": "H to 2 Al and 1 Ti"}, "along_the_path": {"before": {"eV_against_the_top_on_the_structures_mesh": -0.02, "parting_C5–H6_Å": 1.27, "bonded": "Ti to 4 Al and 1 Ti; F to 1 Al (×3)"}, "top": {"eV_against_the_top_on_the_structures_mesh": 0.0, "parting_C5–H6_Å": 1.46, "bonded": "Ti to 4 Al and 1 Ti; H to 1 Al; F to 1 Al (×3)"}, "after": {"eV_against_the_top_on_the_structures_mesh": -0.21, "parting_C5–H6_Å": 2.36, "bonded": "Ti to 4 Al and 1 Ti; H to 1 Al; F to 1 Al (×3)"}}, "at_the_top": {"bonds_to_the_slab_Å": {"Ti1–Ti(s)": [2.81], "Ti1–Al(s)": [2.9, 2.9, 2.92, 2.94], "H6–Al(s)": [2.0], "F15–Al(s)": [1.85], "F16–Al(s)": [1.84], "F17–Al(s)": [1.85]}, "own_bonds_Å": {"Ti1–C2": 2.24, "Ti1–C5": 2.53, "C2–C5": 1.42, "Ti1–H6": 1.87, "C5–C7": 1.52, "C5–C11": 1.52, "Ti1–F15": 2.05, "Ti1–F16": 2.05, "Ti1–F17": 2.02}, "bader_charge_e": -1.58, "bader_charges_e": {"Ti1": 1.49, "C2": -0.23, "C5": -0.04, "C7": 0.03, "C11": 0.03, "F15": -0.86, "F16": -0.87, "F17": -0.87}, "work_function_eV": {"clean": 4.3, "with_it": 4.06}, "d_band_centre_of_the_bonded_atoms_when_clean_eV": 1.23, "largest_move_of_a_slab_atom_Å": 0.15, "wavenumbers_cm-1": "469i 52 71 101 116 121 140 158 171 186 210 220 245 256 312 327 341 377 398 402 411 433 448 557 697 812 857 869 936 950 1019 1027 1101 1240 1318 1350 1364 1425 1426 1428 1446 1448 1500 2926 2930 2983 2990 3031 3033 3035 3124", "structure_Å": "Ti1 0.00 0.00 1.51; C2 0.33 0.22 3.71; H3 0.67 -0.76 4.02; H4 -0.65 0.54 4.09; C5 1.28 1.21 3.33; H6 1.25 1.35 1.88; C7 0.95 2.67 3.61; H8 1.56 3.35 2.99; H9 1.18 2.88 4.67; H10 -0.11 2.89 3.45; C11 2.75 0.87 3.46; H12 3.38 1.54 2.85; H13 2.96 -0.17 3.17; H14 3.05 1.00 4.51; F15 -1.34 -1.51 1.87; F16 1.38 -1.49 1.79; F17 -1.36 1.47 1.83; Ti(s) 0.02 -0.02 -1.30; Al(s) -1.41 -2.13 0.13; Al(s) 1.38 2.06 0.01; Al(s) 1.42 -2.13 0.07; Al(s) -1.42 2.12 0.09"}}, "notes": ["In RPBE the top lies below the reactants or the products, so the barrier is only the rise to the higher of those."], "run_times": ["a search for a fragment's poses with the learned potential PET-MAD (101 atoms): 1,477 s on 16 vCPUs (Intel Xeon).", "a search for a step's saddles with the learned potential PET-MAD (101 atoms): 1,453 s on 16 vCPUs (AMD EPYC).", "rev-vdW-DF2 search for a saddle and its ends in our DFT code, with the learned potential PET-MAD choosing the steps (101 atoms): 504 s on 16 vCPUs (AMD EPYC).", "rev-vdW-DF2 relaxation of a slab in our DFT code (84 atoms): 22 s on 16 vCPUs (AMD EPYC).", "rev-vdW-DF2 single point on a slab in our DFT code, with a search for lower electronic states, 3 runs (84 to 101 atoms): 15 to 593 s each on 16 vCPUs (AMD EPYC, Intel Xeon).", "r²SCAN+rVV10 single point on a slab in our DFT code, with a search for lower electronic states, 2 runs (84 to 101 atoms): 85 to 137 s each on 16 vCPUs (AMD EPYC).", "optB88-vdW single point on a slab in our DFT code, with a search for lower electronic states, 2 runs (84 to 101 atoms): 29 to 84 s each on 16 vCPUs (AMD EPYC, Intel Xeon).", "RPBE single point on a slab in our DFT code, with a search for lower electronic states, 2 runs (84 to 101 atoms): 21 to 67 s each on 16 vCPUs (AMD EPYC).", "searches for saddles and their ends with a learned potential, and not DFT (101 atoms): 23 s on one shared H100.", "rev-vdW-DF2 force constants of an adsorbate by finite differences in our DFT code, 3 runs (101 atoms): 697 to 961 s each on 16 vCPUs (Intel Xeon)."]}